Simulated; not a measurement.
{"formula": "AgMgRuF6", "space_group": "P-31c", "property": "phonon spectrum", "method": {"name": "harmonic phonons by finite displacements in r²SCAN", "program": "The DFT code for the forces and phonopy 4.13 for the interpolation, with our own scripts for the force constants and sums", "known_error": "In our tests of r²SCAN on magnetic insulators, mostly with a U, the highest optical frequency at Γ, without any longitudinal shift, was typically 1% from the measured one and at worst 35% (17 crystals), and the entropy, which lacks the spins' part, up to 22% too low (4)."}, "notes": ["The force constants are from frozen waves at 4 distinct wavevectors, on a superlattice that is at least 10 Å across.", "The LO–TO splitting is from Born charges and ε∞ found by perturbation theory with PBEsol+U, on the crystal as relaxed in PBEsol+U, with a U of 3.5 eV on Ru, so the longitudinal modes and the highest frequency are less sure than the rest.", "The optical frequencies at Γ are without the shift of the longitudinal modes.", "The sums over the modes are given whether or not the crystal survives to each temperature, and leave out anharmonicity, thermal expansion and the spins' part.", "An instability between the calculated wavevectors could be missed, as could a weak one to a uniform strain.", "The Debye temperature is that of a Debye spectrum with the same mean frequency, and can lie far from the usual one, which rests on the sound waves.", "The dispersion's lines are in the reciprocal axes of the conventional cell, and run from Γ up to the wave that doubles the primitive cell. A point with * is interpolated, which is least sure for the lowest branches, and can make a real mode imaginary. At ζ = 0 the longitudinal modes have their shift for that direction.", "The remaining notes are on the crystal's structure and ground state.", "r²SCAN can choose the wrong magnetic order, or give one to a crystal that really has none."], "caution": "The crystal's structure or ground state is in some doubt; see the notes after the results.", "structure": {"cell": {"a": 5.303, "c": 10.367}, "sites": [["Ag", "2b", 0, 0, 0], ["Mg", "2c", "1/3", "2/3", 0.25], ["Ru", "2d", "2/3", "1/3", 0.25], ["F", "12i", 0.0013, 0.3579, 0.1488]], "relaxed_in": "r²SCAN", "starting_structure": "a calculated one from the Alexandria database"}, "values": {"has_imaginary_modes": false, "highest_frequency_cm-1": 560, "optical_frequencies_at_gamma_cm-1": [48, 48, 72, 76, 76, 91, 93, 93, 113, 123, 123, 133, 133, 172, 177, 195, 198, 205, 205, 212, 212, 220, 223, 263, 263, 266, 266, 282, 282, 287, 287, 348, 348, 359, 359, 371, 374, 398, 398, 433, 433, 437, 437, 474, 474, 481, 481, 490, 514, 514, 559], "highest_longitudinal_frequency_at_gamma_cm-1": 560, "frequencies_at_zone_boundary_cm-1": {"A": [30, 30, 30, 30, 50, 50, 86, 86, 86, 86, 112, 112, 127, 127, 127, 127, 175, 175, 197, 197, 209, 209, 209, 209, 221, 221, 264, 264, 264, 264, 285, 285, 285, 285, 353, 353, 353, 353, 374, 374, 398, 398, 435, 435, 435, 435, 478, 478, 478, 478, 514, 514, 559, 559], "M": [40, 46, 50, 57, 73, 75, 80, 81, 84, 92, 92, 122, 129, 133, 151, 157, 162, 162, 176, 178, 185, 189, 217, 218, 220, 226, 259, 264, 270, 274, 274, 279, 308, 312, 329, 340, 371, 385, 391, 392, 402, 407, 431, 444, 449, 457, 468, 480, 496, 499, 515, 516, 522, 552], "L": [48, 48, 57, 57, 63, 63, 80, 80, 88, 88, 112, 112, 130, 130, 154, 154, 162, 162, 179, 179, 185, 185, 218, 218, 223, 223, 262, 262, 272, 272, 278, 278, 310, 310, 335, 335, 378, 378, 390, 390, 405, 405, 434, 434, 458, 458, 473, 473, 495, 495, 518, 518, 537, 537]}, "dispersion_cm-1": {"(ζ, 0, 0)": {"ζ = 0": [0, 0, 0, 48, 48, 72, 76, 76, 91, 93, 103, 113, 123, 123, 133, 133, 172, 177, 195, 198, 205, 209, 212, 212, 220, 223, 263, 263, 266, 266, 282, 282, 287, 291, 348, 348, 359, 361, 371, 374, 398, 398, 433, 433, 437, 464, 474, 474, 481, 490, 514, 514, 559, 560], "ζ = 1/4*": [27, 42, 45, 52, 67, 73, 81, 82, 87, 88, 107, 117, 121, 124, 133, 141, 156, 159, 185, 189, 200, 204, 221, 225, 225, 230, 262, 264, 266, 271, 277, 279, 295, 295, 337, 343, 364, 369, 387, 393, 393, 397, 431, 438, 446, 460, 477, 485, 490, 497, 515, 517, 527, 556], "ζ = 1/2": [40, 46, 50, 57, 73, 75, 80, 81, 84, 92, 92, 122, 129, 133, 151, 157, 162, 162, 176, 178, 185, 189, 217, 218, 220, 226, 259, 264, 270, 274, 274, 279, 308, 312, 329, 340, 371, 385, 391, 392, 402, 407, 431, 444, 449, 457, 468, 480, 496, 499, 515, 516, 522, 552]}, "(ζ, ζ, 0)": {"ζ = 0": [0, 0, 0, 48, 48, 72, 76, 76, 91, 93, 103, 113, 123, 123, 133, 133, 172, 177, 195, 198, 205, 209, 212, 212, 220, 223, 263, 263, 266, 266, 282, 282, 287, 291, 348, 348, 359, 361, 371, 374, 398, 398, 433, 433, 437, 464, 474, 474, 481, 490, 514, 514, 559, 560], "ζ = 1/3*": [60, 60, 66, 66, 76, 76, 76, 80, 83, 83, 93, 106, 136, 138, 145, 145, 157, 157, 180, 180, 193, 193, 202, 205, 239, 239, 260, 261, 263, 263, 290, 292, 299, 299, 331, 331, 387, 387, 396, 413, 413, 417, 420, 428, 438, 438, 469, 469, 511, 514, 514, 522, 522, 538], "ζ = 1/2": [40, 46, 50, 57, 73, 75, 80, 81, 84, 92, 92, 122, 129, 133, 151, 157, 162, 162, 176, 178, 185, 189, 217, 218, 220, 226, 259, 264, 270, 274, 274, 279, 308, 312, 329, 340, 371, 385, 391, 392, 402, 407, 431, 444, 449, 457, 468, 480, 496, 499, 515, 516, 522, 552]}, "(0, 0, ζ)": {"ζ = 0": [0, 0, 0, 48, 48, 72, 76, 76, 93, 93, 110, 113, 123, 123, 133, 133, 172, 178, 195, 199, 205, 205, 212, 212, 220, 223, 263, 263, 266, 266, 282, 282, 287, 287, 348, 348, 359, 359, 374, 374, 398, 398, 433, 433, 437, 437, 474, 474, 481, 481, 514, 514, 556, 559], "ζ = 1/4*": [15, 15, 27, 42, 42, 66, 80, 80, 92, 92, 110, 113, 124, 124, 131, 131, 173, 177, 195, 198, 207, 207, 211, 211, 220, 222, 263, 263, 265, 265, 283, 283, 287, 287, 349, 349, 357, 357, 374, 374, 398, 398, 434, 434, 437, 437, 475, 475, 480, 480, 514, 514, 557, 559], "ζ = 1/2": [30, 30, 30, 30, 50, 50, 86, 86, 86, 86, 112, 112, 127, 127, 127, 127, 175, 175, 197, 197, 209, 209, 209, 209, 221, 221, 264, 264, 264, 264, 285, 285, 285, 285, 353, 353, 353, 353, 374, 374, 398, 398, 435, 435, 435, 435, 478, 478, 478, 478, 514, 514, 559, 559]}}, "density_of_states": {"bin_width_cm-1": 40, "percent_of_modes": [2, 11, 9, 8, 9, 8, 8, 6, 4, 9, 6, 6, 9, 4]}, "mean_frequency_cm-1": 268, "mean_frequency_by_element_cm-1": {"Ag": 85, "Mg": 325, "Ru": 240, "F": 293}, "debye_temperature_of_the_mean_frequency_K": 513, "widest_gap_cm-1": 19, "branch_groups": [{"branches": 26, "range_cm-1": [0, 240], "kinetic_energy_percent": {"F": 57, "Ag": 23, "Ru": 14}}, {"branches": 8, "range_cm-1": [259, 312], "kinetic_energy_percent": {"F": 78, "Mg": 15}}, {"branches": 20, "range_cm-1": [328, 560], "kinetic_energy_percent": {"F": 75, "Mg": 16}}], "zero_point_energy_meV_per_atom": 49.8, "vibrational_free_energy_meV_per_atom": {"50 K": 49, "100 K": 46, "200 K": 32, "298 K": 9, "600 K": -100, "1000 K": -302}, "vibrational_entropy_J_per_K_mol_atoms": {"50 K": 3.0, "100 K": 8.4, "200 K": 18.3, "298 K": 26.2, "600 K": 42.1, "1000 K": 54.5}, "isochoric_heat_capacity_J_per_K_mol_atoms": {"50 K": 5.1, "100 K": 10.7, "200 K": 18.0, "298 K": 21.1, "600 K": 23.9, "1000 K": 24.5}, "isochoric_specific_heat_at_298_K_J_per_g_K": 0.548, "mean_on_site_force_constant_N_per_m": {"Ag": 56, "Mg": 176, "Ru": 538, "F": 118}, "rms_displacement_along_one_axis_at_298_K_Å": {"Ag": 0.124, "Mg": 0.115, "Ru": 0.104, "F": 0.138}, "rms_displacement_along_one_axis_at_0_K_Å": {"Ag": 0.046, "Mg": 0.055, "Ru": 0.038, "F": 0.067}, "rms_displacement_by_axis_at_298_K_Å": {"Ag": {"c": 0.109, "perpendicular to c": 0.131}, "Mg": {"c": 0.137, "perpendicular to c": 0.102}, "Ru": {"c": 0.121, "perpendicular to c": 0.095}, "F": {"c": 0.153, "perpendicular to c": 0.13}}}, "ground_state": {"method": "r²SCAN", "program": "dft", "energy_above_hull_meV_per_atom": 64, "magnetic_order": "ferromagnetic", "kind_of_order_is_decided_in_this_method": false}, "notes_on_the_results": {"notes": ["The zone's boundary is listed only where a wave doubles the cell. The softest mode there has 36% of its kinetic energy on F, 32% on Ru and 24% on Ag, and moves the atoms mostly perpendicular to c.", "The forces are those of its calculated ferromagnetic order at 0 K.", "The remaining notes are on the crystal's structure and ground state.", "The magnetic order is undecided, since the lowest states are too close to rank with confidence.", "The gap depends on the order: in r²SCAN and on the same k-points, another state, with opposed spins and no net moment, has a gap that is 0.07 eV wider.", "Without a U, the gap in r²SCAN of a compound with moments on an open d shell can be several times too narrow.", "The ground state leaves out spin–orbit coupling, which is strong on Ru, and can change or remove the moments, and with them the order and any gap."]}, "run_times": {"this_property": ["r²SCAN single point, 48 runs (spin-polarised): from 32 s (18 atoms, 256 k-points) to 9.4 min (36 atoms, 128 k-points) on 16 vCPUs, summing to 2.8 h.", "PBEsol+U single point, 5 runs (18 atoms, spin-polarised): from 9 s (32 k-points, light settings) to 26 s (196 k-points) on 4 vCPUs (Intel Xeon), summing to 69 s.", "PBEsol+U search for the lowest filling of the orbitals, 2 runs (18 atoms, 12 k-points, spin-polarised, light settings): 7 s to 3.8 min each on 4 vCPUs (Intel Xeon).", "PBEsol+U relaxation (18 atoms, 48 k-points, spin-polarised, 5 steps): 18 s on 4 vCPUs (Intel Xeon).", "PBEsol+U single point with band energies (18 atoms, 196 k-points, bands at 35 k-points, spin-polarised): 7 s on 16 vCPUs (AMD EPYC).", "PBEsol+U single point with band energies (18 atoms, 196 k-points, bands at 3 k-points, spin-polarised): 22 s on 4 vCPUs (Intel Xeon).", "PBEsol+U DFPT permittivity and Born charges with their ground state (18 atoms, 75 k-points, 144-point k-mesh for the field's response in a reduced basis, spin-polarised): 5.5 min on 16 vCPUs (Intel Xeon).", "phonopy, phonon spectrum and thermal properties from given force constants (18 atoms): 5 s on 4 vCPUs (AMD EPYC).", "phonopy, phonon density of states from given force constants (18 atoms): 3 s on 4 vCPUs (AMD EPYC).", "phonopy, phonon dispersion from given force constants (18 atoms): 2 s on 4 vCPUs (AMD EPYC).", "Together these used 47 vCPU-hours."]}}